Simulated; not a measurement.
{"formula": "AgBi4Te7", "space_group": "P-3m1", "property": "electric field gradients and quadrupole couplings", "method": {"name": "r²SCAN+rVV10", "program": "dft", "known_error": "In our tests on 74 crystals, 83 quadrupole couplings of various elements lay typically 10% from the measured ones, and within 25% four times in five, though small ones can be far off."}, "notes": ["The gradients are for atoms at rest. Vzz is the tensor's principal value of largest size. A coupling is the size of eQVzz/h, for the isotope's tabulated quadrupole moment Q (Stone, IAEA, INDC(NDS)-0833, 2021, and for Bi arXiv:2503.19488). A site's number counts its element's sites in the structure's order. The gradients are calculated with harder PAW data than usual, which can change the gradients at elements other than Bi by about a tenth.", "Spin–orbit coupling is left out, which can move the gradients at and beside Bi and Te. In our tests it moved some heavy elements' by next to nothing, and Bi's in Bi₂Se₃ by over half."], "caution": "Some of these results are doubtful; see the notes after them.", "values": {"sites": {"Ag": {"Vzz_1e21_V_per_m2": 0.96, "asymmetry": 0.0}, "Bi1": {"Vzz_1e21_V_per_m2": 2.65, "asymmetry": 0.0, "Vzz_axis": "along c", "isotope": "209Bi", "quadrupole_coupling_size_MHz": 27.0, "highest_NQR_line_MHz": 4.5}, "Bi2": {"Vzz_1e21_V_per_m2": 4.87, "asymmetry": 0.0, "Vzz_axis": "along c", "isotope": "209Bi", "quadrupole_coupling_size_MHz": 49.7, "highest_NQR_line_MHz": 8.28}, "Te1": {"Vzz_1e21_V_per_m2": 12.1, "asymmetry": 0.0}, "Te2": {"Vzz_1e21_V_per_m2": -0.09, "asymmetry": 0.0}, "Te3": {"Vzz_1e21_V_per_m2": null}, "Te4": {"Vzz_1e21_V_per_m2": 0.96, "asymmetry": 0.0}}}, "structure": {"cell": {"a": 4.349, "c": 24.105}, "sites": [["Ag", "1a", 0, 0, 0], ["Bi", "2d", "1/3", "2/3", 0.1471], ["Bi", "2d", "1/3", "2/3", 0.4143], ["Te", "1b", 0, 0, 0.5], ["Te", "2c", 0, 0, 0.2203], ["Te", "2d", "1/3", "2/3", 0.6578], ["Te", "2d", "1/3", "2/3", 0.9351]], "relaxed_in": "r²SCAN+rVV10", "starting_structure": "a calculated one from the Alexandria database"}, "ground_state": {"method": "r²SCAN+rVV10", "program": "dft", "energy_above_hull_meV_per_atom": 26, "magnetic_order": "none"}, "notes_on_the_results": {"notes": ["In 10²¹ V/m², Vzz comes out as −0.71 (asymmetry 0.00) at Te3. That isn't given as a value, since it changes much with the k-points.", "By Löwdin's projections, Bi1's p orbital along the axis of Vzz holds 0.87 electrons, and the two across it 0.89 each on average; Bi2's p orbital along the axis of Vzz holds 0.86 electrons, and the two across it 0.88 each on average. These counts move charge from anions to cations, so they compare only between sites with like neighbours, and to about 0.03 electron. In our tests an imbalance of under 0.2 electron followed the gradient poorly.", "At Ag, Te1, Te2 and Te4, a coarser mesh of k-points may change the gradient by up to a quarter, or by 0.04 × 10²¹ V/m² where it is small.", "The remaining notes are on the crystal's structure and ground state.", "The ground state's Fermi level lies about 0.2 eV below a gap of about 0.8 eV, with 1 hole between them for every 12 atoms."]}, "run_times": {"this_property": ["r²SCAN+rVV10 single point with electric field gradients, 2 runs (12 atoms, 800 eV cutoff): 33 s (288 k-points) and 69 s (576 k-points) on 16 vCPUs (AMD EPYC).", "r²SCAN+rVV10 single point (12 atoms, 288 k-points): 22 s on 16 vCPUs (AMD EPYC).", "Together these used 33 vCPU-minutes."]}}